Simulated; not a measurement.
{"formula": "RbKGeSe3", "space_group": "P-1", "property": "Bader charges", "method": {"name": "r²SCAN+rVV10, with Bader's analysis of the density", "program": "our DFT code", "known_error": "In our tests on over 100 crystals, our DFT code's and VASP's mean charges of an element differed by 0.01 e in the median, and by about 0.3 e at most, in perchlorates, where our DFT code's match a calculation with all the electrons."}, "notes": ["Sites are numbered by element in the order of the structure's list, and are given only where an element's atoms differ by 0.05 e or more.", "A Bader charge is not an oxidation state: in a salt it's usually smaller, and in an alloy it also counts how the atoms share the space.", "Our own script averages the atoms' charges, and gives any maximum of the density on a bond between two like atoms of a non-metal or metalloid to those atoms.", "The remaining notes are on the crystal's structure and ground state.", "The gap in r²SCAN+rVV10 is typically 20 to 30% too narrow, by our tests."], "values": {"mean_charges_e": {"Rb": 0.82, "K": 0.82, "Ge": 1.04, "Se": -0.89}, "charges_of_unlike_sites_e": {"Se1": -0.94, "Se2": -0.78, "Se3": -0.96}, "mean_basin_volumes_Å3": {"Rb": 29.5, "K": 22.5, "Ge": 16.0, "Se": 41.8}}, "structure": {"cell": {"a": 6.984, "b": 7.836, "c": 8.643, "alpha": 87.66, "beta": 70.26, "gamma": 61.37}, "sites": [["Rb", "2i", 0.1123, 0.0521, 0.1834], ["K", "2i", 0.2895, 0.3008, 0.6258], ["Ge", "2i", 0.4254, 0.4402, 0.1895], ["Se", "2i", 0.1943, 0.6784, 0.4189], ["Se", "2i", 0.2425, 0.5247, -0.0202], ["Se", "2i", 0.4494, 0.8822, 0.7694]], "relaxed_in": "r²SCAN+rVV10", "starting_structure": "a calculated one from the Open Quantum Materials Database"}, "ground_state": {"method": "r²SCAN+rVV10", "program": "our DFT code", "energy_above_hull_meV_per_atom": 0, "magnetic_order": "none"}, "run_times": {"this_property": ["Our DFT code, r²SCAN+rVV10 single point with Bader charges (12 atoms, 120 k-points): 26 s on 16 vCPUs (Intel Xeon)."]}}